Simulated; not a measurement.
{"formula": "YCoP", "space_group": "P6_3/mmc", "property": "relaxed structure and formation energy", "method": {"name": "r²SCAN", "program": "dft", "known_error": "On magnetic metals in our tests, it missed measured formation enthalpies by 0.08 eV per atom and volumes by 2% on average. Its competing phases and elements may have used any of our builds. Put on one zero, their energies agreed within 0.13 meV per atom in nine of ten, but about one magnetic run in fifty ended in another state."}, "notes": ["A learned potential took the relaxation's first steps, and DFT finished it. No distortion of lower symmetry was looked for, except any that an order of spins or orbitals brings, so the crystal may be unstable against one.", "The hull is built from a list of measured and predicted phases of these elements, in the same method. Most of those were relaxed by a learned potential and then loosely by DFT, which in a few left the potential's cell as it was.", "In our tests the cohesive energies of 22 transition metals missed by 0.4 eV per atom on average, and a compound carries its elements' errors in proportion.", "The states at the Fermi level are averaged over about 0.1 eV.", "The formation energy is relative to hcp Y (ferromagnetic in r²SCAN, unlike the real metal; the moments lower that metal by about 40 meV per Y atom), ferromagnetic fcc Co (lower in r²SCAN than its usual form) and black P (measured enthalpies usually start from red P or else from white P, which lies higher).", "r²SCAN puts the magnetic metals Cr, Fe and Co too low in energy beside many of their compounds, so one that has been made can seem unstable, most of all where that element is among its competing phases. In our tests, the formation energies of CoSb, Co₂P, Zr₂Co, HfCo₂, FeGe, FeSi and Cr₃Si lay about 0.1 to 0.2 eV per atom above measured ones, but those of Pt's alloys with Cr or Fe (CrPt₃, FePt, FePt₃ and Fe₃Pt) lay about as far below.", "r²SCAN can give a metal moments that are too large, or that the real one lacks, and can choose the wrong order."], "values": {"formation_energy_eV_per_atom": -1.083, "energy_above_hull_meV_per_atom": 165, "cohesive_energy_eV_per_atom": 5.16, "band_gap_eV": 0.0, "states_at_fermi_level_per_eV_per_atom": 0.57, "unenhanced_sommerfeld_coefficient_mJ_per_K2_per_mol_of_atoms": 1.34, "density_g_per_cm3": 5.87, "volume_Å3_per_atom": 16.86, "magnetic_order": "antiferromagnetic", "kind_of_order_is_decided_in_this_method": true, "net_moment_μB_per_formula_unit": 0.0, "dimensions_of_bonding": 3, "is_polar": false, "nearest_neighbours_Å": {"Co–P": 2.19, "Y–Co": 2.99}, "neighbours": {"Y": "6 Co at 2.99 Å and 6 P at 2.99 Å [YP₆ octahedron, angles 79 to 101°]", "Co": "3 P at 2.19 Å and 6 Y at 2.99 Å [CoP₃ trigonal plane]", "P": "3 Co at 2.19 Å and 6 Y at 2.99 Å [PCo₃Y₆ tricapped trigonal prism]"}, "shortest_distances_of_other_pairs_Å": {"Y–Y": 3.79, "Co–Co": 3.79}, "lowest_mixture_of_other_formulas": [{"formula": "YP", "space_group": "Fm-3m", "share_of_atoms": 0.667, "formation_energy_eV_per_atom": -1.872, "structure_is_from": "the Materials Project"}, {"formula": "Co", "share_of_atoms": 0.333}], "energy_above_that_mixture_meV_per_atom": 165}, "structure": {"cell": {"a": 3.79, "c": 8.136}, "sites": [["Y", "2a", 0, 0, 0], ["Co", "2c", "1/3", "2/3", 0.25], ["P", "2d", "1/3", "2/3", 0.75]], "relaxed_in": "r²SCAN", "before_relaxation": {"source": "a calculated one from the Alexandria database", "space_group": "P6_3/mmc", "cell": {"a": 3.816, "c": 8.084}, "sites": [["Y", "2a", 0, 0, 0], ["Co", "2c", "1/3", "2/3", 0.25], ["P", "2d", "1/3", "2/3", 0.75]]}}, "notes_on_the_results": {"notes": ["Through its 6 P, Y shares faces with 2 Y, edges with 6 Y and 6 Co, and corners with 12 Y (Y–P–Y 137°) and 6 Co. Through its 3 P, Co shares edges with 6 Y, and corners with 6 Y and 6 Co (Co–P–Co 120°).", "Another structure of this formula, one from Alexandria in space group I4_1md, lies 2 meV per atom below the crystal, which counts as a tie, and has nearly the same volume."]}, "run_times": {"relaxation_and_ground_state": ["The learned potential PET-OMat, first guess at the structure, which DFT may not use (6 atoms): 9 s on 4 vCPUs (AMD EPYC).", "r²SCAN single point, 12 runs: from 5 s (6 atoms, 405 k-points, light settings) to 26 s (12 atoms, 243 k-points, spin-polarised, light settings) on 4 vCPUs (AMD EPYC), summing to 2.6 min.", "r²SCAN single point, 3 runs (spin-polarised, light settings): from 7 s (12 atoms, 250 k-points) to 42 s (24 atoms, 180 k-points) on 16 vCPUs (AMD EPYC), summing to 71 s.", "r²SCAN relaxation, 4 runs (6 atoms, spin-polarised): from 7 s (500 k-points, 5 steps) to 17 s (1,014 k-points, 4 steps) on 16 vCPUs (AMD EPYC), summing to 44 s.", "r²SCAN single point, 2 runs (spin-polarised, light settings): 36 s (12 atoms, 250 k-points) and 1.8 min (24 atoms, 216 k-points) on 16 vCPUs (AMD EPYC).", "r²SCAN single point with band energies (6 atoms, 1,014 k-points, bands at 185 k-points, spin-polarised): 14 s on 16 vCPUs (AMD EPYC).", "Together these used 83 vCPU-minutes."]}}